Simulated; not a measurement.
{"formula": "Nb2FeSi3", "space_group": "P6_3/mmc", "property": "band gap", "method": {"name": "HSE06, without phonons or spin–orbit coupling", "program": "dft", "known_error": "In our tests HSE06 closed several narrow gaps, of up to 0.3 eV, and an optical one of 0.75 eV. A zero can also be false where the real crystal has a lower symmetry."}, "notes": ["The remaining notes are on the crystal's structure and ground state.", "r²SCAN puts the magnetic metals Cr, Fe and Co too low in energy beside many of their compounds, so one that has been made can seem unstable, most of all where that element is among its competing phases."], "structure": {"cell": {"a": 4.929, "c": 7.488}, "sites": [["Nb", "4f", "1/3", "2/3", 0.0678], ["Fe", "2a", 0, 0, 0], ["Si", "6h", 0.8328, 0.6656, 0.25]], "relaxed_in": "r²SCAN", "starting_structure": "a calculated one from the Open Quantum Materials Database"}, "values": {"band_gap_eV": 0.0}, "ground_state": {"method": "r²SCAN", "program": "dft", "energy_above_hull_meV_per_atom": 27, "band_gap_eV": 0.0, "magnetic_order": "none"}, "run_times": {"this_property": ["HSE06 single point with band energies (12 atoms, 144 k-points, bands at 9 k-points): 51 s on 16 vCPUs (AMD EPYC)."]}}